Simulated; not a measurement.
{"formula": "AgBi(CO3)2", "space_group": "C2/c", "property": "relaxed structure and formation energy", "method": {"name": "r²SCAN", "program": "dft", "known_error": "On oxides and halides in our tests, it missed measured formation enthalpies by 0.07 eV per atom and volumes by 1% on average. Its competing phases and elements may have used any of our builds. Put on one zero, their energies agreed within 0.13 meV per atom in nine of ten, but about one magnetic run in fifty ended in another state."}, "notes": ["A learned potential took the relaxation's first steps, and DFT finished it. No distortion of lower symmetry was looked for, except any that an order of spins or orbitals brings, so the crystal may be unstable against one.", "The values with spin–orbit coupling rest on a further run, with no atom moved. All the others leave it out. In our tests on four compounds of Pb, formation energies lay 0.12 eV per atom below measured enthalpies on average without the coupling, and 0.03 below with it.", "The hull is built from a list of measured and predicted phases of these elements, in the same method. Most of those were relaxed by a learned potential and then loosely by DFT, which in a few left the potential's cell as it was.", "In our tests the cohesive energies of 22 transition metals missed by 0.4 eV per atom on average, and a compound carries its elements' errors in proportion.", "Without spin–orbit coupling, which lowers free atoms of Tl, Pb, Bi and Po, the cohesive energy is too high.", "A label such as O1 counts that element's sites, in the structure's order.", "Our list of phases has no other structure of this formula, so none was compared.", "r²SCAN puts Cu's and Ag's filled d levels too high, so such a compound's gap is typically 0.8 to 1.5 eV too narrow, and can close.", "With spin–orbit coupling a gap in r²SCAN is usually too narrow, so it needn't be nearer the real one than the gap without."], "caution": "Some of these results are doubtful; see the notes after them.", "values": {"formation_energy_eV_per_atom": -1.222, "energy_above_hull_meV_per_atom": 34, "cohesive_energy_eV_per_atom": 4.96, "band_gap_eV": 3.32, "gap_is_direct": false, "least_direct_gap_eV": 3.45, "density_g_per_cm3": 5.52, "volume_Å3_per_atom": 13.15, "magnetic_order": "none", "formation_energy_with_spin_orbit_eV_per_atom": -1.165, "band_gap_with_spin_orbit_eV": 2.73, "least_direct_gap_with_spin_orbit_eV": 2.85, "dimensions_of_bonding": 3, "is_polar": false, "nearest_neighbours_Å": {"C–O": 1.25, "Ag–O": 2.23, "Bi–O": 2.37}, "neighbours": {"Ag": "4 O (2 at 2.23 and 2 at 2.68 Å, the nearest two 177° apart) [AgO₄, with angles of 74, 76, 104 and 177°; 2 more O at 3.06 Å]", "Bi": "8 O at 2.37 to 2.50 Å", "C": "3 O (1 at 1.25, 1 at 1.29 and 1 at 1.31 Å)", "O1": "1 C at 1.31 Å and 2 Bi at 2.37 and 2.50 Å", "O2": "1 C at 1.25 Å, 1 Bi at 2.46 Å and 1 Ag at 2.68 Å", "O3": "1 C at 1.29 Å, 1 Ag at 2.23 Å and 1 Bi at 2.49 Å"}, "shortest_distances_of_other_pairs_Å": {"Ag–Ag": 3.91, "Ag–Bi": 3.92}, "lowest_mixture_of_other_formulas": [{"formula": "Bi2(CO3)3", "space_group": "I2_13", "share_of_atoms": 0.7, "formation_energy_eV_per_atom": -1.429, "structure_is_by_analogy": true}, {"formula": "Ag2CO3", "space_group": "P2_1/m", "share_of_atoms": 0.3, "formation_energy_eV_per_atom": -0.85, "structure_is_from": "the Materials Project"}], "energy_above_that_mixture_meV_per_atom": 34}, "structure": {"cell": {"a": 10.017, "b": 8.238, "c": 7.559, "beta": 122.5}, "sites": [["Ag", "4e", 0, 0.0605, 0.25], ["Bi", "4e", 0, 0.5843, 0.25], ["C", "8f", 0.2393, 0.3708, 0.289], ["O", "8f", 0.0929, 0.3746, 0.1272], ["O", "8f", 0.1514, 0.1951, 0.7188], ["O", "8f", 0.239, 0.0546, 0.5467]], "relaxed_in": "r²SCAN", "before_relaxation": {"source": "a calculated one from the Alexandria database", "space_group": "C2/c", "cell": {"a": 9.89, "b": 8.733, "c": 7.657, "beta": 122.34}, "sites": [["Ag", "4e", 0, 0.0546, 0.25], ["Bi", "4e", 0, 0.582, 0.25], ["C", "8f", 0.2407, 0.3734, 0.2878], ["O", "8f", 0.092, 0.3842, 0.1261], ["O", "8f", 0.1513, 0.1995, 0.7168], ["O", "8f", 0.2353, 0.0502, 0.55]]}}, "notes_on_the_results": {"notes": ["In a separate calculation of its elastic constants at 0 K, a strain lowered the structure's energy, so it came out mechanically unstable. These values are for it undistorted.", "Through its 4 O, Ag shares an edge with 1 Bi, and corners with 2 Bi and 4 C. Through its 8 O, Bi shares edges with 1 Ag, 2 Bi and 2 C, and corners with 2 Ag and 4 C. Through its 3 O, C shares an edge with 1 Bi, and corners with 2 Ag and 2 Bi.", "The formation energy is relative to fcc Ag, rhombohedral Bi, graphite and O₂ molecules.", "No moments survive from a start with parallel spins.", "The band gap is indirect, from a point near k = (0.39, 0, −0.58) to a point near k = (0.56, 0, −0.07). The least direct gap lies at a point near k = (0.58, 0, −0.11). Here k is in the reciprocal axes of the conventional cell."]}, "run_times": {"relaxation_and_ground_state": ["The learned potential PET-MAD, first guess at the structure, which DFT may not use (20 atoms): 15 s on 4 vCPUs (AMD EPYC).", "r²SCAN single point, 2 runs (20 atoms): 8 s (24 k-points) and 16 s (36 k-points, spin-polarised) on 4 vCPUs (AMD EPYC).", "r²SCAN single point (20 atoms, 150 k-points): 8 s on 16 vCPUs (AMD EPYC).", "r²SCAN relaxation (20 atoms, 36 k-points, 8 steps): 8 s on 16 vCPUs (AMD EPYC).", "r²SCAN single point with band energies (20 atoms, 36 k-points, bands at 80 k-points): 12 s on 16 vCPUs (AMD EPYC).", "r²SCAN single point with band energies, 2 runs (20 atoms, 36 k-points): 19 s (bands at 21 k-points) and 19 s (bands at 17 k-points) on 4 vCPUs (AMD EPYC).", "r²SCAN+SOC single point with band energies, 2 runs (20 atoms, 24 k-points): 12 s (bands at 13 k-points) and 14 s (with a search for the band edges over many further k-points) on 16 vCPUs (AMD EPYC).", "Together these used 20 vCPU-minutes."]}}